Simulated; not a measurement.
{"formula": "CdTeO3", "space_group": "Pnma", "property": "relaxed structure and ground state", "method": {"name": "AM05", "program": "VASP 6.6.1", "in_general": "The crystal is relaxed with density functional theory in VASP, a plane-wave PAW code, using AM05, a GGA functional, with spin. DFT starts from a learned potential's guess (PET-MAD or PET-OMat) where that lies near the starting structure, and from the starting structure too where the guess goes far. A few collinear magnetic orders are tried wherever a moment survives, and the relaxation keeps the starting symmetry unless such an order lowers it. All this is at 0 K, for perfectly ordered crystals, without zero-point energy, spin–orbit coupling, a Hubbard U or long-range dispersion forces. VASP gives the energies, forces and stresses, and our own optimiser moves the atoms and the cell, with the stress corrected for the finite cutoff."}, "structure": {"cell": {"a": 7.473, "b": 14.457, "c": 11.099}, "sites": [["Cd", "8d", 0.0345, -0.0007, 0.2341], ["Cd", "8d", 0.2033, 0.1316, 0.9831], ["Te", "4c", 0.1924, 0.25, 0.2337], ["Te", "4c", 0.437, 0.25, 0.7341], ["Te", "8d", 0.185, 0.0852, 0.5013], ["O", "4c", 0.1687, 0.25, 0.8557], ["O", "4c", 0.3465, 0.25, 0.0989], ["O", "8d", -0.0057, 0.6485, 0.3345], ["O", "8d", 0.053, 0.1512, 0.1726], ["O", "8d", 0.0924, 0.6001, 0.082], ["O", "8d", 0.1299, 0.5239, 0.5903], ["O", "8d", 0.2323, 0.5052, 0.8709]], "relaxed_in": "AM05", "starting_structure": "a measured one from the Crystallography Open Database", "before_relaxation": {"space_group": "Pnma", "cell": {"a": 7.458, "b": 14.522, "c": 11.046}, "sites": [["Cd", "8d", 0.0352, 0.0007, 0.2329], ["Cd", "8d", 0.2169, 0.133, 0.98], ["Te", "4c", 0.1909, 0.25, 0.2336], ["Te", "4c", 0.4254, 0.25, 0.7301], ["Te", "8d", 0.194, 0.085, 0.5002], ["O", "4c", 0.16, 0.25, 0.8448], ["O", "4c", 0.3478, 0.25, 0.0982], ["O", "8d", 0.0145, 0.6492, 0.3335], ["O", "8d", 0.0596, 0.1525, 0.1743], ["O", "8d", 0.0875, 0.5951, 0.074], ["O", "8d", 0.1376, 0.5192, 0.5932], ["O", "8d", 0.2314, 0.508, 0.8686]]}}, "values": {"volume_Å3_per_atom": 14.99, "density_g_per_cm3": 6.38, "band_gap_eV": 2.67, "least_direct_gap_eV": 2.75, "magnetic_order": "none"}, "measured": ["Measured at 293 K: a = 7.458 Å, b = 14.522 Å and c = 11.046 Å (Poupon et al., Dalton Transactions, 2017; COD 7041643). The relaxed volume is 0.2% larger. In the measured cell, the relaxed fractional coordinates put every atom within 0.16 Å of its measured place."], "notes_on_the_results": {"notes": ["Relaxed CdTeO₃: space group Pnma, 80 atoms in the primitive cell, 14.99 Å³ per atom, 6.38 g/cm³", "Neighbours: Cd1 and Cd2 have 7 O (6 at 2.24 to 2.43 and 1 at 2.81 to 2.99 Å). Te1 has 3 O at 1.89 Å [TeO₃ trigonal pyramid]. Te2 and Te3 have 4 O (3 at 1.90 to 2.00 and 1 at 2.42 to 2.44 Å) [TeO₃ trigonal pyramid]. O1 has 2 Te at 2.00 and 2.42 Å and 2 Cd at 2.24 Å. O2, O4 and O5 have 1 Te at 1.89 to 1.90 Å and 2 Cd at 2.26 to 2.40 Å. O3 has 2 Te at 1.91 and 2.44 Å and 2 Cd at 2.43 and 2.81 Å. O6 has 1 Te at 1.91 Å and 3 Cd (1 at 2.32, 1 at 2.33 and 1 at 2.99 Å). O7 has 1 Te at 1.95 Å and 3 Cd (2 at 2.31 and 1 at 2.35 Å). The shortest Cd–Cd distance is 3.42 Å.", "Elemental O couldn't be calculated in AM05, so there is no formation energy.", "Magnetism: no moments survive from a start with parallel spins.", "Band gap (AM05): 2.67 eV, indirect, from Γ to a point near k = (0.33, 0, 0). At their nearest, the two edges' k-points lie 0.28 Å⁻¹ apart. The least direct gap is 2.75 eV, at the zone-boundary point k = (0, 0.5, 0.5). Here k is in the reciprocal axes of the conventional cell."]}, "run_times": {"this_calculation": ["The learned potential PET-MAD, first guess at the structure, which DFT may not use (80 atoms): 26 s on 4 vCPUs (AMD EPYC).", "VASP, AM05 single point, 2 runs (80 atoms): 16 min (4 k-points, spin-polarised, light settings) and 25 min (16 k-points) on 32 vCPUs (AMD EPYC).", "The learned potential PET-OMat, finite-difference Hessian to precondition DFT's relaxation (80 atoms): 24 s on 4 vCPUs (AMD EPYC).", "VASP, AM05 relaxation (80 atoms, 4 k-points, 7 steps): 49 min on 32 vCPUs (AMD EPYC).", "VASP, AM05 single point with band energies (80 atoms, 12 k-points, bands at 86 k-points): 77 min on 32 vCPUs (AMD EPYC).", "Together these used 89 vCPU-hours."]}}